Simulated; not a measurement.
{"formula": "NbVCo2", "space_group": "P4/mmm", "property": "orbital make-up of the electronic states", "method": {"name": "r²SCAN, with Löwdin's projections of the states", "program": "our DFT code", "known_error": "In our tests on 61 crystals, our DFT code and VASP agreed within 0.05 eV on a centre and 1 point on a share nine times in ten, but another choice of orbitals often changes a share by 10 to 60% of itself, and typically moves a centre by 0.1 eV, or by 0.3 for an early metal's d and 0.7 for a metal's p."}, "notes": ["Our DFT code projects the states on free atoms' orbitals, made orthogonal by Löwdin's method, and our own script averages over energy, so counts and shares are approximate.", "A shell's centre is the mean energy of the middle 80% of its filled states, over all its element's atoms, and its marks are the means around their 10% and 90% points. Its count includes its share of the bonds, so a formally empty shell has one too.", "Energies are from the Fermi level, and states are counted down to −12 eV, or −17 for Nb 4d and V 3d. A shell may have gaps between its marks, so its centre is a mean and needn't be a level. Weight in a distant band can pull a mark far out, and the centre too.", "Densities of states are of both spins, and are converged to about 5%, except beside narrow peaks and in dips. Those at the Fermi level are averaged over about 0.1 eV, so beside a steep edge they take in its tail.", "The rest of the states lies in shells that aren't named, such as most elements' outer s, or in no orbital, as between the atoms. Most metals' empty p shells aren't projected on, so their neighbours' counts and shares take in part of that weight.", "The remaining notes are on the crystal's structure and ground state.", "r²SCAN puts the magnetic metals Cr, Fe and Co too low in energy beside many of their compounds, so one that has been made can seem unstable, most of all where that element is among its competing phases.", "r²SCAN can give a metal moments that are too large, or that the real one lacks, and can choose the wrong order."], "caution": "The crystal's structure or ground state is in some doubt; see the notes after the results.", "values": {"filled_shells": {"Nb 4d": {"electrons_per_atom": 4.4, "centre_eV": -2.61, "lower_mark_eV": -4.8, "upper_mark_eV": -0.6}, "V 3d": {"electrons_per_atom": 3.9, "centre_eV": -2.0, "lower_mark_eV": -4.2, "upper_mark_eV": -0.5}, "Co 3d": {"electrons_per_atom": 7.7, "centre_eV": -2.71, "lower_mark_eV": -4.3, "upper_mark_eV": -1.2}}, "states_at_the_fermi_level_per_eV_per_atom": 0.46, "mean_states_per_eV_per_atom_in_ranges_from_the_fermi_level": {"−1.5 to 0 eV": 0.96, "−0.3 to 0 eV": 0.51, "0 to 0.3 eV": 0.64, "0 to 1.5 eV": 1.14}, "shares_at_the_fermi_level_percent": {"V 3d": 40, "Nb 4d": 26, "Co 3d": 18, "the rest": 16}, "states_at_the_fermi_level_per_eV_per_atom_of_its_element": {"Nb 4d": 0.48, "V 3d": 0.73, "Co 3d": 0.17}}, "structure": {"cell": {"a": 2.978, "c": 6.021}, "sites": [["Nb", "1a", 0, 0, 0], ["V", "1b", 0, 0, 0.5], ["Co", "2h", 0.5, 0.5, 0.2682]], "relaxed_in": "r²SCAN", "starting_structure": "a calculated one from the Alexandria database"}, "ground_state": {"method": "r²SCAN", "program": "our DFT code", "energy_above_hull_meV_per_atom": 26, "magnetic_order": "ferromagnetic", "kind_of_order_is_decided_in_this_method": false}, "notes_on_the_results": {"notes": ["Within 1.5 eV of the Fermi level the density of states, per eV and atom and averaged over about 0.1 eV, is highest (2.14) at +1.45 eV. Within 1.5 eV of the Fermi level it is lowest (0.44) at −0.05 eV.", "The remaining notes are on the crystal's structure and ground state.", "The magnetic order is undecided, since the lowest states are too close to rank with confidence."]}, "run_times": {"this_property": ["Our DFT code, r²SCAN single point with density of states (4 atoms, 864 k-points, 5,324-point k-mesh for the density of states, spin-polarised): 55 s on 4 vCPUs (AMD EPYC)."]}}